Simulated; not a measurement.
{"material": "amorphous Hf₀.₆Nb₀.₄O₂.₂ on monolayer MoS₂", "family": "amorphous insulators on monolayer channels", "design": {"channel": "MoS2", "host": "Hf", "guest": "Nb", "share": 0.4, "nitrogen": 0}, "what": "one periodic stack of amorphous Hf₀.₆Nb₀.₄O₂.₂ and monolayer MoS₂, with two interfaces", "formula": "Hf21Mo12Nb14H8O81S24", "method": "A stack is periodic, with one perfect trigonal prismatic sheet of 12 formula units between the two faces of a film of the insulator. The film was melted and quenched alone by the learned potential PET-MAD, with every mass set to 25 u, and four hydrogens on each face, which extra anions balance (two H₂O in an oxide). Restraints kept it within 21 Å, the anions apart, and each hydrogen on an anion near its face. That potential, with D3's dispersion, laid the sheet on the film and set the stack's height. Then r²SCAN+rVV10 relaxed its atoms for up to about eight steps at Γ, and r²SCAN at one other k-point lined up the sheet and the film's middle by the potentials at their atoms. The insulator's edges are medians over 6 cells of the glass alone, which PET-MAD quenched and r²SCAN relaxed. They are from PBE0 with 1/ε∞ of exact exchange, in one snapshot of PET-MAD's zero-point and 300 K vibrations. The sheet is cut from the 2H crystal, as r²SCAN+rVV10 relaxes that. Its edges are the free sheet's in HSE06, each moved as spin–orbit coupling moves r²SCAN's. The code is our DFT code, but for the crystal, the spin–orbit shifts and the glass's ε∞, which are VASP's.", "check_against_measurements": {"summary": "This method failed its check, against 20 barriers for holes by photoemission on MoS₂ and WS₂ of one or more layers. A change of insulator was 1.31 eV off (root mean square), where 0.5 was allowed and predicting no change gives 1.28. The values were 1.0 eV off, and the worst, one each of TiO₂ and ZnO, 2.5 eV. Three changes of channel on silica were 0.95 eV off, against 0.57. Six conduction edges by internal photoemission were from 0.4 eV too low to 1.4 eV too high. These figures are from before hydrogen was tethered to the anions in the melt. The channel's gap, which the barrier for electrons subtracts, is unchecked, as are the density, the permittivity and the bonds.", "properties": {}}, "caveats": ["The barriers rest on the dipoles of the film's faces, which the potential and the assumed amount of hydrogen set, and the standard errors leave that out. The potential feels no long-range field, and nothing keeps a film unpolarised. So a stack's barriers are for the film's middle, between faces whose own can differ by 2 eV. An insulator that is grown on a sheet may meet it quite differently, and its screening of the sheet's gap isn't included.", "A stack has a gap if r²SCAN gives it over 0.3 eV at its one k-point. The others are averaged in, and the mean is unsound if they are the majority.", "By our own rule, a cell is partly crystallised if its cations' strongest Bragg peak is over half a perfect crystal's. Glassy ones have 0.15 to 0.4 of it, and some lie between.", "The hybrid's gaps of these glasses can miss those of real films by about 2 eV either way. Silica's is 9.9 eV against a measured 8.9 (Afanas'ev and Stesmans, 2000).", "The quick quench leaves defects in some films, such as molecules of water, or silicon with under four anions."], "against_photoemission": "This very pair wasn't compared. In the check's Hf₀.₆₄Al₀.₃₆O₁.₈₂ on multilayer MoS₂, the barrier for holes is 0.34 eV below one group's measured value. In the check's HfO₂ on multilayer MoS₂, the barrier for holes is 0.19 eV above the median of 2 series of measurements (whose values span 0.2 eV). This design may miss by another amount.", "this_stack": {"electron_barrier_ev": 0.806, "hole_barrier_ev": 2.623, "r2scan_gap_at_one_k_point_ev": 1.927}, "mean_of_all_stacks": {"electron_barrier_ev": 1.162, "hole_barrier_ev": 2.266, "percent_with_a_gap": 100.0}, "partly_crystallised": false, "strongest_bragg_peak_of_the_cations": 0.355, "closest_pair_across_without_hydrogen": {"atoms": "S–O", "angstrom": 2.82}, "hydrogens_on_no_anion": 0, "oxygens_with_two_or_more_hydrogens": 1, "quench_ps": 13.8, "structure_from_learned_potential": {"lattice_angstrom": [[11.0, 0.0, 0.0], [-5.5, 9.526, 0.0], [0.0, 0.0, 23.523]], "sites_fractional": [["Mo", 0.1711, 0.6577, 0.0673], ["S", 0.8386, 0.3244, 0.0007], ["S", 0.8395, 0.3271, 0.1324], ["Mo", 0.3385, 0.9914, 0.0681], ["S", 0.0054, 0.6587, 0.0009], ["S", 0.0047, 0.6573, 0.1333], ["Mo", 0.1728, 0.1574, 0.069], ["S", 0.8389, 0.8236, 0.0015], ["S", 0.839, 0.8237, 0.134], ["Mo", 0.3391, 0.4902, 0.0678], ["S", 0.008, 0.157, 0.0026], ["S", 0.0046, 0.1583, 0.1341], ["Mo", 0.5048, 0.8232, 0.0678], ["S", 0.1726, 0.4909, 0.0013], ["S", 0.1713, 0.4911, 0.1334], ["Mo", 0.5046, 0.3236, 0.0683], ["S", 0.1722, 0.9917, 0.0021], ["S", 0.1713, 0.9898, 0.1345], ["Mo", 0.6724, 0.6575, 0.0679], ["S", 0.3381, 0.3227, 0.0024], ["S", 0.3392, 0.3251, 0.1346], ["Mo", 0.8393, 0.9898, 0.0678], ["S", 0.506, 0.6578, 0.0021], ["S", 0.5056, 0.6574, 0.134], ["Mo", 0.6721, 0.1578, 0.0673], ["S", 0.3389, 0.8251, 0.002], ["S", 0.3378, 0.8238, 0.1338], ["Mo", 0.839, 0.4918, 0.0667], ["S", 0.5046, 0.1577, 0.0017], ["S", 0.5064, 0.1579, 0.1341], ["Mo", 0.0053, 0.8239, 0.0676], ["S", 0.67, 0.4898, 0.0023], ["S", 0.673, 0.4911, 0.1335], ["Mo", 0.005, 0.3241, 0.0672], ["S", 0.6722, 0.9894, 0.0022], ["S", 0.6713, 0.9894, 0.133], ["O", 0.7036, 0.2336, 0.8377], ["Nb", 0.3356, 0.3019, 0.7498], ["Hf", 0.9111, 0.1578, 0.4173], ["O", 0.0687, 0.0085, 0.7637], ["O", 0.5473, 0.7966, 0.678], ["O", 0.3114, 0.0215, 0.3846], ["O", 0.1591, 0.8179, 0.6306], ["O", 0.8319, 0.2273, 0.3529], ["O", 0.8695, 0.071, 0.5001], ["O", 0.5499, 0.9607, 0.7767], ["Nb", 0.235, 0.3395, 0.3953], ["O", 0.1997, 0.7317, 0.878], ["Hf", 0.7393, 0.863, 0.6311], ["O", 0.4662, 0.881, 0.3968], ["O", 0.3527, 0.084, 0.4961], ["Hf", 0.4866, 0.2386, 0.6467], ["Nb", 0.555, 0.9793, 0.6993], ["O", 0.6557, 0.29, 0.4982], ["O", 0.6591, 0.6386, 0.6475], ["Nb", 0.4728, 0.7582, 0.5343], ["Hf", 0.185, 0.9222, 0.7097], ["Hf", 0.1602, 0.4399, 0.7395], ["O", 0.3878, 0.3459, 0.3482], ["O", 0.3673, 0.7735, 0.5914], ["Nb", 0.68, 0.113, 0.2971], ["O", 0.8318, 0.8626, 0.7067], ["O", 0.8527, 0.2627, 0.587], ["Hf", 0.1371, 0.5367, 0.4515], ["O", 0.6042, 0.1906, 0.7033], ["Nb", 0.4185, 0.1661, 0.3366], ["Hf", 0.8116, 0.6098, 0.6947], ["Hf", 0.7103, 0.4169, 0.8123], ["O", 0.6267, 0.2556, 0.3275], ["O", 0.505, 0.3618, 0.5705], ["O", 0.0815, 0.1811, 0.3681], ["O", 0.7453, 0.5149, 0.3808], ["O", 0.3348, 0.6887, 0.4757], ["O", 0.4772, 0.6098, 0.5723], ["O", 0.3056, 0.1449, 0.2724], ["Nb", 0.8514, 0.8897, 0.487], ["O", 0.8969, 0.6937, 0.6191], ["O", 0.5539, 0.127, 0.5929], ["O", 0.9756, 0.3054, 0.699], ["Hf", 0.7325, 0.3175, 0.4075], ["O", 0.3835, 0.9567, 0.6725], ["Hf", 0.0717, 0.3882, 0.6], ["O", 0.6464, 0.9298, 0.5731], ["Hf", 0.5385, 0.5993, 0.821], ["Hf", 0.6933, 0.119, 0.5346], ["O", 0.672, 0.543, 0.8696], ["O", 0.4647, 0.0314, 0.2904], ["O", 0.8846, 0.5882, 0.5279], ["O", 0.4125, 0.6944, 0.8225], ["O", 0.8038, 0.4419, 0.7364], ["O", 0.7047, 0.4213, 0.6364], ["Hf", 0.7069, 0.5613, 0.5662], ["Hf", 0.7127, 0.0155, 0.8385], ["O", 0.164, 0.2438, 0.6944], ["O", 0.9358, 0.4721, 0.4201], ["Hf", 0.3435, 0.9459, 0.5801], ["Hf", 0.4474, 0.578, 0.6593], ["O", 0.9031, 0.5213, 0.8466], ["Nb", 0.4747, 0.276, 0.4987], ["O", 0.8538, 0.1304, 0.8952], ["O", 0.3042, 0.1084, 0.6037], ["O", 0.4384, 0.386, 0.676], ["O", 0.0827, 0.3269, 0.4535], ["Hf", 0.5621, 0.4931, 0.4044], ["Nb", 0.374, 0.831, 0.8377], ["Nb", 0.9478, 0.6643, 0.394], ["O", 0.0802, 0.9924, 0.6634], ["O", 0.2014, 0.3199, 0.7954], ["O", 0.5246, 0.9495, 0.8833], ["O", 0.1435, 0.7177, 0.4173], ["O", 0.1002, 0.5246, 0.5382], ["O", 0.7665, 0.7764, 0.5535], ["O", 0.4256, 0.5018, 0.888], ["O", 0.5536, 0.6549, 0.3699], ["O", 0.5026, 0.3728, 0.7943], ["Nb", 0.0565, 0.6853, 0.821], ["O", 0.2407, 0.5073, 0.382], ["O", 0.4783, 0.9515, 0.5084], ["O", 0.5238, 0.2803, 0.4124], ["O", 0.7564, 0.161, 0.2315], ["O", 0.2552, 0.7779, 0.2848], ["O", 0.6958, 0.8179, 0.8362], ["O", 0.8177, 0.9491, 0.4038], ["Hf", 0.1141, 0.0924, 0.5872], ["O", 0.2358, 0.507, 0.6576], ["O", 0.9245, 0.0537, 0.6247], ["O", 0.9981, 0.7398, 0.7393], ["O", 0.1581, 0.2838, 0.5701], ["O", 0.9015, 0.7817, 0.4364], ["Nb", 0.038, 0.6628, 0.5794], ["O", 0.6201, 0.5188, 0.484], ["O", 0.6645, 0.9379, 0.3164], ["O", 0.3988, 0.5277, 0.7462], ["Nb", 0.608, 0.8387, 0.389], ["O", 0.2597, 0.8672, 0.7835], ["O", 0.9838, 0.7997, 0.8461], ["O", 0.6274, 0.8094, 0.4712], ["O", 0.7408, 0.0728, 0.6765], ["Hf", 0.8733, 0.8456, 0.7919], ["O", 0.1201, 0.5737, 0.7745], ["O", 0.3595, 0.3537, 0.4575], ["O", 0.7296, 0.1504, 0.4474], ["O", 0.3388, 0.1417, 0.7218], ["O", 0.1881, 0.8123, 0.5236], ["O", 0.7227, 0.6289, 0.7701], ["O", 0.8655, 0.0495, 0.78], ["O", 0.0313, 0.9667, 0.5211], ["O", 0.9865, 0.5142, 0.6355], ["Hf", 0.8003, 0.3049, 0.6684], ["Hf", 0.3202, 0.8933, 0.4487], ["Nb", 0.9846, 0.0832, 0.7088], ["O", 0.9895, 0.7215, 0.3248], ["H", 0.3856, 0.9308, 0.287], ["H", 0.1643, 0.7694, 0.2934], ["H", 0.2573, 0.1962, 0.2658], ["H", 0.2617, 0.7133, 0.3106], ["H", 0.7681, 0.2627, 0.8698], ["H", 0.6399, 0.5138, 0.9082], ["H", 0.3369, 0.4977, 0.8931], ["H", 0.9537, 0.1802, 0.8898]]}, "structure_after_r2scan": {"lattice_angstrom": [[11.0, 0.0, 0.0], [-5.5, 9.526, 0.0], [0.0, 0.0, 23.523]], "sites_fractional": [["Mo", 0.2063, 0.6466, 0.0667], ["S", 0.8731, 0.3142, 0.9998], ["S", 0.8753, 0.3146, 0.1319], ["Mo", 0.3733, 0.9798, 0.0665], ["S", 0.0399, 0.6467, 0.0001], ["S", 0.04, 0.647, 0.1332], ["Mo", 0.2071, 0.1464, 0.0666], ["S", 0.8728, 0.8129, 1.0], ["S", 0.8738, 0.8139, 0.133], ["Mo", 0.3738, 0.4799, 0.0665], ["S", 0.0408, 0.146, 0.0001], ["S", 0.04, 0.147, 0.1326], ["Mo", 0.5396, 0.8128, 0.0671], ["S", 0.2076, 0.4809, 0.9998], ["S", 0.2064, 0.4795, 0.1326], ["Mo", 0.5396, 0.3127, 0.067], ["S", 0.2069, 0.9798, 0.9999], ["S", 0.2067, 0.9796, 0.1329], ["Mo", 0.7069, 0.6472, 0.067], ["S", 0.3737, 0.3129, 0.0002], ["S", 0.373, 0.3131, 0.1332], ["Mo", 0.8731, 0.9795, 0.0663], ["S", 0.5409, 0.6475, 0.0006], ["S", 0.5398, 0.6462, 0.1334], ["Mo", 0.707, 0.1467, 0.0664], ["S", 0.373, 0.8124, 0.0007], ["S", 0.3728, 0.8133, 0.1333], ["Mo", 0.8741, 0.4806, 0.0665], ["S", 0.54, 0.1469, 0.0001], ["S", 0.5398, 0.146, 0.1329], ["Mo", 0.04, 0.8133, 0.0664], ["S", 0.7065, 0.4797, 0.001], ["S", 0.7071, 0.4798, 0.1333], ["Mo", 0.0404, 0.3136, 0.0658], ["S", 0.705, 0.978, 0.0007], ["S", 0.7069, 0.9797, 0.1328], ["O", 0.7059, 0.241, 0.8366], ["Nb", 0.326, 0.3065, 0.7487], ["Hf", 0.8973, 0.1601, 0.4156], ["O", 0.0629, 0.0145, 0.7636], ["O", 0.5383, 0.8003, 0.6786], ["O", 0.3, 0.0234, 0.3862], ["O", 0.1489, 0.8169, 0.6318], ["O", 0.8237, 0.2375, 0.3526], ["O", 0.8551, 0.078, 0.4998], ["O", 0.5441, 0.9668, 0.7771], ["Nb", 0.2214, 0.3386, 0.3965], ["O", 0.1947, 0.7375, 0.8784], ["Hf", 0.7314, 0.8697, 0.6317], ["O", 0.45, 0.8758, 0.3971], ["O", 0.342, 0.0834, 0.4967], ["Hf", 0.4766, 0.2418, 0.6468], ["Nb", 0.5457, 0.9831, 0.6997], ["O", 0.6457, 0.2908, 0.4973], ["O", 0.6503, 0.644, 0.648], ["Nb", 0.4639, 0.76, 0.5345], ["Hf", 0.1748, 0.9256, 0.7099], ["Hf", 0.1511, 0.4486, 0.7384], ["O", 0.3751, 0.3472, 0.3497], ["O", 0.3585, 0.7749, 0.5923], ["Nb", 0.6687, 0.1189, 0.2972], ["O", 0.8246, 0.869, 0.7065], ["O", 0.8401, 0.2649, 0.5864], ["Hf", 0.1246, 0.5361, 0.4526], ["O", 0.5946, 0.193, 0.7023], ["Nb", 0.4058, 0.1676, 0.3377], ["Hf", 0.8024, 0.6137, 0.6947], ["Hf", 0.7022, 0.4223, 0.8126], ["O", 0.6136, 0.2604, 0.3277], ["O", 0.4962, 0.3634, 0.5702], ["O", 0.0687, 0.1815, 0.368], ["O", 0.7332, 0.5166, 0.3826], ["O", 0.3227, 0.6859, 0.4777], ["O", 0.4704, 0.612, 0.5723], ["O", 0.2877, 0.1437, 0.2755], ["Nb", 0.8431, 0.8973, 0.4882], ["O", 0.8876, 0.6982, 0.6192], ["O", 0.5421, 0.1279, 0.5925], ["O", 0.9675, 0.3086, 0.6977], ["Hf", 0.7203, 0.319, 0.4078], ["O", 0.3732, 0.959, 0.6729], ["Hf", 0.0597, 0.3887, 0.6005], ["O", 0.6364, 0.9335, 0.5738], ["Hf", 0.53, 0.6067, 0.8202], ["Hf", 0.6816, 0.1203, 0.533], ["O", 0.6579, 0.5454, 0.8694], ["O", 0.4527, 0.0324, 0.2933], ["O", 0.8718, 0.5898, 0.5282], ["O", 0.4067, 0.7034, 0.8224], ["O", 0.792, 0.4447, 0.7364], ["O", 0.6943, 0.4252, 0.6362], ["Hf", 0.6946, 0.5649, 0.5664], ["Hf", 0.7096, 0.0241, 0.8395], ["O", 0.157, 0.2453, 0.6891], ["O", 0.9232, 0.4729, 0.4223], ["Hf", 0.3332, 0.9468, 0.5808], ["Hf", 0.4381, 0.5833, 0.6594], ["O", 0.8939, 0.5295, 0.8463], ["Nb", 0.4618, 0.2756, 0.4988], ["O", 0.857, 0.1338, 0.8937], ["O", 0.2946, 0.1109, 0.6037], ["O", 0.4311, 0.392, 0.6757], ["O", 0.0678, 0.3261, 0.4536], ["Hf", 0.5498, 0.4951, 0.4047], ["Nb", 0.3696, 0.8407, 0.8386], ["Nb", 0.9345, 0.6649, 0.3975], ["O", 0.0684, 0.992, 0.6631], ["O", 0.1841, 0.3183, 0.7907], ["O", 0.5217, 0.9577, 0.8835], ["O", 0.1314, 0.7174, 0.4195], ["O", 0.087, 0.5256, 0.539], ["O", 0.7576, 0.7819, 0.5542], ["O", 0.4078, 0.5002, 0.8834], ["O", 0.547, 0.6599, 0.3706], ["O", 0.492, 0.3758, 0.7928], ["Nb", 0.0511, 0.6936, 0.8224], ["O", 0.2318, 0.5089, 0.3837], ["O", 0.4664, 0.9507, 0.5086], ["O", 0.5105, 0.2811, 0.4131], ["O", 0.7387, 0.1626, 0.2308], ["O", 0.2446, 0.7779, 0.288], ["O", 0.6889, 0.8241, 0.8354], ["O", 0.8099, 0.9513, 0.405], ["Hf", 0.1074, 0.102, 0.5889], ["O", 0.2264, 0.512, 0.6566], ["O", 0.9168, 0.0607, 0.6247], ["O", 0.9869, 0.7449, 0.7402], ["O", 0.1515, 0.2921, 0.5691], ["O", 0.8909, 0.7841, 0.4402], ["Nb", 0.0262, 0.6643, 0.5799], ["O", 0.6065, 0.5207, 0.4844], ["O", 0.6594, 0.9479, 0.3192], ["O", 0.3866, 0.5316, 0.7459], ["Nb", 0.5982, 0.8427, 0.3896], ["O", 0.2513, 0.8727, 0.7841], ["O", 0.9784, 0.8084, 0.8463], ["O", 0.618, 0.8157, 0.4719], ["O", 0.7315, 0.0753, 0.6765], ["Hf", 0.866, 0.8506, 0.7915], ["O", 0.1109, 0.5803, 0.7742], ["O", 0.3453, 0.3508, 0.4589], ["O", 0.7075, 0.1419, 0.444], ["O", 0.3296, 0.146, 0.7207], ["O", 0.1759, 0.8135, 0.5248], ["O", 0.7132, 0.6334, 0.7697], ["O", 0.8595, 0.0557, 0.7792], ["O", 0.0241, 0.9807, 0.5213], ["O", 0.9747, 0.5159, 0.6365], ["Hf", 0.7907, 0.3083, 0.6676], ["Hf", 0.3081, 0.8936, 0.4492], ["Nb", 0.9783, 0.0895, 0.7092], ["O", 0.9788, 0.7246, 0.329], ["H", 0.374, 0.9311, 0.2899], ["H", 0.1528, 0.7675, 0.2964], ["H", 0.2267, 0.1829, 0.2721], ["H", 0.2539, 0.7152, 0.3141], ["H", 0.7748, 0.2751, 0.8672], ["H", 0.6197, 0.5124, 0.9069], ["H", 0.3244, 0.5042, 0.8917], ["H", 0.9578, 0.1796, 0.8941]]}, "definitions": "The barrier for holes is the channel's valence edge less the insulator's, and that for electrons is the insulator's conduction edge less the channel's. By our own rule, the glass's valence edge passes over one filled level for every 20 anions, which in oxides usually puts it 0.2 to 0.7 eV under the highest, and with nitrogen can put it further. Its conduction edge passes over up to as many empty levels that are spread over fewer than ten atoms.", "run_times": ["r²SCAN and HSE06 on the channel in our DFT code, 2 runs (3 to 12 atoms): 8 to 30 s each on 16 vCPUs (AMD EPYC, Intel Xeon).", "melt, quench and vibrations of the glass with PET-MAD, 6 runs (96 atoms): 1,964 to 2,461 s each on 4 vCPUs (AMD EPYC).", "r²SCAN relaxation of the glass in our DFT code, 6 runs (96 atoms): 124 to 821 s each on 16 vCPUs (AMD EPYC).", "levels of the glass in our DFT code, once with HSE06 and twice with dielectric-dependent PBE0, 6 runs (96 atoms): 454 to 756 s each on 16 vCPUs (AMD EPYC, Intel Xeon).", "melt and quench of the film with PET-MAD, 16 runs (124 atoms): 992 to 2,353 s each on 4 vCPUs (AMD EPYC, Intel Xeon).", "relaxation of the sheet on the film with PET-MAD and D3, 16 runs (160 atoms): 532 to 794 s each on 4 vCPUs (AMD EPYC).", "r²SCAN+rVV10 relaxation of the stack in our DFT code, 16 runs (160 atoms): 77 to 261 s each on 16 vCPUs (AMD EPYC, Intel Xeon)."]}